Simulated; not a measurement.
{"material": "amorphous Sc₀.₇Sn₀.₃O₁.₄₁N₀.₁₆ on 4H-SiC", "family": "amorphous insulators on GaN and silicon carbide", "design": {"channel": "4H-SiC", "host": "Sc", "guest": "Sn", "share": 0.3, "nitrogen": 0.1}, "what": "one periodic stack of amorphous Sc₀.₇Sn₀.₃O₁.₄₁N₀.₁₆ and 4H-SiC(0001), with two interfaces", "formula": "Sc28Sn12C120H24N8O66Si120", "method": "Quenched from the melt with the learned potential PET-MAD, and partly relaxed in r²SCAN with the channel's inner planes held. The barriers use this stack's line-up, HSE06 edges for the channel, and dielectric-dependent PBE0 edges for the vibrating glass. The channel is two mirrored halves, whose backs are capped with hydrogen and face each other across a gap.", "check_against_measurements": {"summary": "Barriers for holes were compared with 18 photoemission values from three groups, mostly of simple oxides on GaN. A change of insulator within one group's values was 0.63 eV off, against 1.03 eV for predicting no change, but among the metal oxides alone it was hardly better than predicting no change. Barriers for electrons failed the same check (1.6 eV off, no better than no change), and oxynitrides, the interface's own dipole and the other properties are unchecked.", "properties": {"barrier for holes": {"bar": "missed, with an error in a change of 0.63 eV, where 0.5 was allowed and predicting no change gives 1.03", "least_change_taken_as_resolved": "0.65 eV"}}, "failed": {"barrier for electrons": "an error in a change of 1.63 eV, against a bar of 0.50 and 1.60 for predicting no change"}}, "known_limit": "Against 12 measured cases on GaN and SiC, ten of this method's conduction edges were within about 0.8 eV, as often high as low. MgO's was about 3 eV too low, and that of an oxide of Al and Ti 1.5 eV too high. So a change in the barrier for electrons between insulators was no better than predicting none.", "caveats": ["By our own rule, a cell is partly crystallised if its cations' strongest Bragg peak is over half a perfect crystal's. Glassy ones have 0.15 to 0.4 of it, and some lie between.", "The hybrid's gaps of these glasses can miss those of real films by about 2 eV either way. Silica's is 9.9 eV against a measured 8.9 (Afanas'ev and Stesmans, 2000), and MgO's barriers on GaN are 2.3 eV for holes and 0.1 for electrons, against a measured 1.2 and 2.8 (Supardan and colleagues, 2019)."], "quench_ps": 14.1, "partly_crystallised": false, "strongest_bragg_peak_of_the_cations": 0.429, "barriers_ev": {"electrons": -0.735, "holes": 1.453}, "r2scan_gap_at_one_k_point_ev": 1.949, "largest_force_left_ev_angstrom": 0.071, "structure_from_learned_potential": {"lattice_angstrom": [[9.228, 5.328, 0.0], [-9.228, 5.328, 0.0], [0.0, 0.0, 43.77]], "sites_fractional": [["Si", 0.9979, 0.5014, 0.6257], ["Si", 0.1641, 0.8375, 0.6249], ["Si", 0.9993, 0.0022, 0.6279], ["Si", 0.1628, 0.3322, 0.6247], ["Si", 0.3299, 0.6675, 0.6266], ["Si", 0.3301, 0.166, 0.6247], ["Si", 0.4981, 0.5045, 0.6274], ["Si", 0.6655, 0.8361, 0.6278], ["Si", 0.4937, 0.9964, 0.6254], ["Si", 0.6613, 0.3362, 0.6273], ["Si", 0.8319, 0.6693, 0.627], ["Si", 0.831, 0.172, 0.6268], ["C", 0.1644, 0.6686, 0.6119], ["C", 0.3314, 0.0009, 0.6103], ["C", 0.1632, 0.1661, 0.6114], ["C", 0.3311, 0.5012, 0.6122], ["C", 0.4983, 0.8322, 0.612], ["C", 0.4972, 0.3371, 0.6123], ["C", 0.665, 0.6692, 0.6127], ["C", 0.8324, 0.0032, 0.6134], ["C", 0.6621, 0.1679, 0.6126], ["C", 0.8307, 0.5009, 0.6125], ["C", 0.997, 0.8361, 0.6118], ["C", 0.9977, 0.3352, 0.6113], ["Si", 0.1663, 0.6668, 0.5686], ["Si", 0.3331, 0.0, 0.568], ["Si", 0.1656, 0.166, 0.5685], ["Si", 0.3333, 0.5005, 0.5688], ["Si", 0.4999, 0.8328, 0.5688], ["Si", 0.4999, 0.3345, 0.5689], ["Si", 0.6663, 0.6672, 0.5692], ["Si", 0.8332, 0.0004, 0.5694], ["Si", 0.6659, 0.1671, 0.5691], ["Si", 0.8328, 0.5001, 0.569], ["Si", 0.9992, 0.8339, 0.5688], ["Si", 0.9994, 0.3335, 0.5684], ["C", 0.1667, 0.5, 0.5543], ["C", 0.3333, 0.8333, 0.5543], ["C", 0.1667, 1.0, 0.5543], ["C", 0.3333, 0.3333, 0.5543], ["C", 0.5, 0.6667, 0.5543], ["C", 0.5, 0.1667, 0.5543], ["C", 0.6667, 0.5, 0.5543], ["C", 0.8333, 0.8333, 0.5543], ["C", 0.6667, 1.0, 0.5543], ["C", 0.8333, 0.3333, 0.5543], ["C", 0.0, 0.6667, 0.5543], ["C", 0.0, 0.1667, 0.5543], ["Si", 0.1667, 0.5, 0.511], ["Si", 0.3333, 0.8333, 0.511], ["Si", 0.1667, 1.0, 0.511], ["Si", 0.3333, 0.3333, 0.511], ["Si", 0.5, 0.6667, 0.511], ["Si", 0.5, 0.1667, 0.511], ["Si", 0.6667, 0.5, 0.511], ["Si", 0.8333, 0.8333, 0.511], ["Si", 0.6667, 1.0, 0.511], ["Si", 0.8333, 0.3333, 0.511], ["Si", 0.0, 0.6667, 0.511], ["Si", 0.0, 0.1667, 0.511], ["C", 0.1667, 0.6667, 0.4966], ["C", 0.3333, 0.0, 0.4966], ["C", 0.1667, 0.1667, 0.4966], ["C", 0.3333, 0.5, 0.4966], ["C", 0.5, 0.8333, 0.4966], ["C", 0.5, 0.3333, 0.4966], ["C", 0.6667, 0.6667, 0.4966], ["C", 0.8333, 0.0, 0.4966], ["C", 0.6667, 0.1667, 0.4966], ["C", 0.8333, 0.5, 0.4966], ["C", 0.0, 0.8333, 0.4966], ["C", 0.0, 0.3333, 0.4966], ["Si", 0.1667, 0.6667, 0.4535], ["Si", 0.3333, 0.0, 0.4535], ["Si", 0.1667, 0.1667, 0.4535], ["Si", 0.3333, 0.5, 0.4535], ["Si", 0.5, 0.8333, 0.4535], ["Si", 0.5, 0.3333, 0.4535], ["Si", 0.6667, 0.6667, 0.4535], ["Si", 0.8333, 0.0, 0.4535], ["Si", 0.6667, 0.1667, 0.4535], ["Si", 0.8333, 0.5, 0.4535], ["Si", 0.0, 0.8333, 0.4535], ["Si", 0.0, 0.3333, 0.4535], ["C", 1.0, 0.5, 0.4393], ["C", 0.1667, 0.8333, 0.4393], ["C", 0.0, 0.0, 0.4393], ["C", 0.1667, 0.3333, 0.4393], ["C", 0.3333, 0.6667, 0.4393], ["C", 0.3333, 0.1667, 0.4393], ["C", 0.5, 0.5, 0.4393], ["C", 0.6667, 0.8333, 0.4393], ["C", 0.5, 1.0, 0.4393], ["C", 0.6667, 0.3333, 0.4393], ["C", 0.8333, 0.6667, 0.4393], ["C", 0.8333, 0.1667, 0.4393], ["Si", 1.0, 0.5, 0.396], ["Si", 0.1667, 0.8333, 0.396], ["Si", 0.0, 0.0, 0.396], ["Si", 0.1667, 0.3333, 0.396], ["Si", 0.3333, 0.6667, 0.396], ["Si", 0.3333, 0.1667, 0.396], ["Si", 0.5, 0.5, 0.396], ["Si", 0.6667, 0.8333, 0.396], ["Si", 0.5, 1.0, 0.396], ["Si", 0.6667, 0.3333, 0.396], ["Si", 0.8333, 0.6667, 0.396], ["Si", 0.8333, 0.1667, 0.396], ["C", 0.1667, 0.6667, 0.3816], ["C", 0.3333, 0.0, 0.3816], ["C", 0.1667, 0.1667, 0.3816], ["C", 0.3333, 0.5, 0.3816], ["C", 0.5, 0.8333, 0.3816], ["C", 0.5, 0.3333, 0.3816], ["C", 0.6667, 0.6667, 0.3816], ["C", 0.8333, 0.0, 0.3816], ["C", 0.6667, 0.1667, 0.3816], ["C", 0.8333, 0.5, 0.3816], ["C", 0.0, 0.8333, 0.3816], ["C", 0.0, 0.3333, 0.3816], ["H", 0.1667, 0.6667, 0.3571], ["H", 0.3333, 0.0, 0.3571], ["H", 0.1667, 0.1667, 0.3571], ["H", 0.3333, 0.5, 0.3571], ["H", 0.5, 0.8333, 0.3571], ["H", 0.5, 0.3333, 0.3571], ["H", 0.6667, 0.6667, 0.3571], ["H", 0.8333, 0.0, 0.3571], ["H", 0.6667, 0.1667, 0.3571], ["H", 0.8333, 0.5, 0.3571], ["H", 0.0, 0.8333, 0.3571], ["H", 0.0, 0.3333, 0.3571], ["Si", 0.0005, 0.5003, 0.9985], ["Si", 0.1671, 0.834, 0.9999], ["Si", 1.0, 0.9988, 0.9999], ["Si", 0.1682, 0.3358, 0.0], ["Si", 0.3351, 0.6699, 0.9999], ["Si", 0.3341, 0.1665, 0.999], ["Si", 0.4997, 0.5001, 0.9992], ["Si", 0.6663, 0.8322, 0.9987], ["Si", 0.5032, 0.0002, 0.9986], ["Si", 0.6686, 0.3311, 0.9983], ["Si", 0.8338, 0.6655, 1.0], ["Si", 0.8382, 0.1671, 0.0005], ["C", 0.1663, 0.6675, 0.0138], ["C", 0.334, 0.0005, 0.0137], ["C", 0.1672, 0.1669, 0.0136], ["C", 0.3351, 0.5012, 0.0142], ["C", 0.5018, 0.8341, 0.0143], ["C", 0.5008, 0.333, 0.013], ["C", 0.6669, 0.6649, 0.0137], ["C", 0.8342, 0.9979, 0.0142], ["C", 0.6694, 0.1671, 0.0143], ["C", 0.8335, 0.4992, 0.0136], ["C", 0.9997, 0.8323, 0.0141], ["C", 0.0031, 0.3362, 0.0144], ["Si", 0.1665, 0.6668, 0.0571], ["Si", 0.3336, 0.0002, 0.057], ["Si", 0.1667, 0.1667, 0.0572], ["Si", 0.3338, 0.5003, 0.0573], ["Si", 0.5006, 0.8338, 0.0571], ["Si", 0.5003, 0.3332, 0.0568], ["Si", 0.6665, 0.6662, 0.0571], ["Si", 0.8331, 0.9994, 0.0573], ["Si", 0.667, 0.1668, 0.0571], ["Si", 0.8332, 0.4995, 0.057], ["Si", 0.9998, 0.833, 0.0574], ["Si", 0.0006, 0.3342, 0.0573], ["C", 0.1667, 0.5, 0.0718], ["C", 0.3333, 0.8333, 0.0718], ["C", 0.1667, 1.0, 0.0718], ["C", 0.3333, 0.3333, 0.0718], ["C", 0.5, 0.6667, 0.0718], ["C", 0.5, 0.1667, 0.0718], ["C", 0.6667, 0.5, 0.0718], ["C", 0.8333, 0.8333, 0.0718], ["C", 0.6667, 1.0, 0.0718], ["C", 0.8333, 0.3333, 0.0718], ["C", 0.0, 0.6667, 0.0718], ["C", 0.0, 0.1667, 0.0718], ["Si", 0.1667, 0.5, 0.115], ["Si", 0.3333, 0.8333, 0.115], ["Si", 0.1667, 1.0, 0.115], ["Si", 0.3333, 0.3333, 0.115], ["Si", 0.5, 0.6667, 0.115], ["Si", 0.5, 0.1667, 0.115], ["Si", 0.6667, 0.5, 0.115], ["Si", 0.8333, 0.8333, 0.115], ["Si", 0.6667, 1.0, 0.115], ["Si", 0.8333, 0.3333, 0.115], ["Si", 0.0, 0.6667, 0.115], ["Si", 0.0, 0.1667, 0.115], ["C", 0.1667, 0.6667, 0.1295], ["C", 0.3333, 0.0, 0.1295], ["C", 0.1667, 0.1667, 0.1295], ["C", 0.3333, 0.5, 0.1295], ["C", 0.5, 0.8333, 0.1295], ["C", 0.5, 0.3333, 0.1295], ["C", 0.6667, 0.6667, 0.1295], ["C", 0.8333, 0.0, 0.1295], ["C", 0.6667, 0.1667, 0.1295], ["C", 0.8333, 0.5, 0.1295], ["C", 0.0, 0.8333, 0.1295], ["C", 0.0, 0.3333, 0.1295], ["Si", 0.1667, 0.6667, 0.1726], ["Si", 0.3333, 0.0, 0.1726], ["Si", 0.1667, 0.1667, 0.1726], ["Si", 0.3333, 0.5, 0.1726], ["Si", 0.5, 0.8333, 0.1726], ["Si", 0.5, 0.3333, 0.1726], ["Si", 0.6667, 0.6667, 0.1726], ["Si", 0.8333, 0.0, 0.1726], ["Si", 0.6667, 0.1667, 0.1726], ["Si", 0.8333, 0.5, 0.1726], ["Si", 0.0, 0.8333, 0.1726], ["Si", 0.0, 0.3333, 0.1726], ["C", 1.0, 0.5, 0.1868], ["C", 0.1667, 0.8333, 0.1868], ["C", 0.0, 0.0, 0.1868], ["C", 0.1667, 0.3333, 0.1868], ["C", 0.3333, 0.6667, 0.1868], ["C", 0.3333, 0.1667, 0.1868], ["C", 0.5, 0.5, 0.1868], ["C", 0.6667, 0.8333, 0.1868], ["C", 0.5, 1.0, 0.1868], ["C", 0.6667, 0.3333, 0.1868], ["C", 0.8333, 0.6667, 0.1868], ["C", 0.8333, 0.1667, 0.1868], ["Si", 1.0, 0.5, 0.2301], ["Si", 0.1667, 0.8333, 0.2301], ["Si", 0.0, 0.0, 0.2301], ["Si", 0.1667, 0.3333, 0.2301], ["Si", 0.3333, 0.6667, 0.2301], ["Si", 0.3333, 0.1667, 0.2301], ["Si", 0.5, 0.5, 0.2301], ["Si", 0.6667, 0.8333, 0.2301], ["Si", 0.5, 1.0, 0.2301], ["Si", 0.6667, 0.3333, 0.2301], ["Si", 0.8333, 0.6667, 0.2301], ["Si", 0.8333, 0.1667, 0.2301], ["C", 0.1667, 0.6667, 0.2445], ["C", 0.3333, 0.0, 0.2445], ["C", 0.1667, 0.1667, 0.2445], ["C", 0.3333, 0.5, 0.2445], ["C", 0.5, 0.8333, 0.2445], ["C", 0.5, 0.3333, 0.2445], ["C", 0.6667, 0.6667, 0.2445], ["C", 0.8333, 0.0, 0.2445], ["C", 0.6667, 0.1667, 0.2445], ["C", 0.8333, 0.5, 0.2445], ["C", 0.0, 0.8333, 0.2445], ["C", 0.0, 0.3333, 0.2445], ["H", 0.1667, 0.6667, 0.269], ["H", 0.3333, 0.0, 0.269], ["H", 0.1667, 0.1667, 0.269], ["H", 0.3333, 0.5, 0.269], ["H", 0.5, 0.8333, 0.269], ["H", 0.5, 0.3333, 0.269], ["H", 0.6667, 0.6667, 0.269], ["H", 0.8333, 0.0, 0.269], ["H", 0.6667, 0.1667, 0.269], ["H", 0.8333, 0.5, 0.269], ["H", 0.0, 0.8333, 0.269], ["H", 0.0, 0.3333, 0.269], ["Sc", 0.9808, 0.2999, 0.8741], ["O", 0.8359, 0.6743, 0.664], ["O", 0.0373, 0.6022, 0.84], ["O", 0.161, 0.846, 0.6622], ["O", 0.164, 0.4965, 0.8961], ["Sc", 0.5188, 0.7515, 0.8114], ["Sc", 0.9473, 0.2702, 0.7573], ["O", 0.9973, 0.5023, 0.9613], ["O", 0.1355, 0.0345, 0.7908], ["O", 0.4457, 0.0952, 0.7768], ["O", 0.8402, 0.6687, 0.961], ["O", 0.4937, 0.1948, 0.8396], ["Sc", 0.1795, 0.5582, 0.8105], ["O", 0.8029, 0.2717, 0.8441], ["O", 0.5949, 0.8892, 0.7223], ["Sn", 0.6326, 0.1775, 0.8733], ["Sn", 0.819, 0.3725, 0.6943], ["O", 0.6891, 0.745, 0.7905], ["O", 0.0013, 0.6653, 0.9082], ["O", 0.9337, 0.1217, 0.8442], ["O", 0.8374, 0.8244, 0.9094], ["O", 0.6696, 0.8232, 0.8507], ["Sn", 0.1605, 0.6755, 0.8775], ["Sn", 0.3096, 0.144, 0.7568], ["O", 0.4744, 0.6428, 0.9037], ["Sc", 0.4826, 0.1358, 0.6902], ["O", 0.1323, 0.0301, 0.728], ["O", 0.5388, 0.5759, 0.7294], ["O", 0.8167, 0.3174, 0.9034], ["N", 0.3237, 0.6619, 0.6665], ["O", 0.7541, 0.4936, 0.7226], ["Sc", 0.2978, 0.5192, 0.9342], ["Sc", 0.6939, 0.1311, 0.938], ["Sc", 0.5636, 0.0291, 0.7501], ["O", 0.7686, 0.2313, 0.7829], ["Sc", 0.097, 0.6902, 0.7575], ["O", 0.9537, 0.7494, 0.7746], ["Sc", 0.8405, 0.4176, 0.8097], ["O", 0.6731, 0.5053, 0.9118], ["N", 0.6478, 0.338, 0.667], ["Sc", 0.3454, 0.9716, 0.9336], ["N", 0.3538, 0.3225, 0.7825], ["Sc", 0.5088, 0.8298, 0.8803], ["O", 0.2394, 0.9326, 0.8466], ["O", 0.2882, 0.2631, 0.8472], ["Sc", 0.3006, 0.1099, 0.8721], ["O", 0.6658, 0.8181, 0.9621], ["O", 0.5084, 0.5406, 0.8399], ["Sc", 0.7671, 0.028, 0.6968], ["Sc", 0.9567, 0.9702, 0.7565], ["Sc", 0.0772, 0.8436, 0.8149], ["N", 0.5058, 0.0018, 0.9603], ["Sc", 0.328, 0.4648, 0.868], ["O", 0.9858, 0.408, 0.7196], ["Sc", 0.5121, 0.7096, 0.699], ["O", 0.2199, 0.359, 0.7184], ["O", 0.1316, 0.365, 0.7808], ["N", 0.6698, 0.3276, 0.9586], ["O", 0.3278, 0.1599, 0.6617], ["O", 0.852, 0.1665, 0.9639], ["Sc", 0.4066, 0.9784, 0.8153], ["O", 0.175, 0.339, 0.9622], ["Sc", 0.8587, 0.9676, 0.8767], ["Sn", 0.0021, 0.8333, 0.9332], ["Sc", 0.3293, 0.4702, 0.7561], ["O", 0.665, 0.8428, 0.6656], ["Sc", 0.9745, 0.8204, 0.693], ["O", 0.2269, 0.796, 0.7931], ["Sn", 0.279, 0.8016, 0.6931], ["O", 0.4952, 0.4991, 0.9606], ["O", 0.1627, 0.8423, 0.9618], ["O", 0.5571, 0.9948, 0.8465], ["Sn", 0.1634, 0.4773, 0.6921], ["O", 0.8353, 0.8068, 0.7262], ["N", 0.7034, 0.4977, 0.8069], ["O", 0.3439, 0.6877, 0.8476], ["O", 0.1567, 0.3225, 0.6621], ["O", 0.9184, 0.0945, 0.7862], ["N", 0.4762, 0.1586, 0.9034], ["O", 0.3293, 0.8284, 0.9], ["O", 0.9247, 0.8308, 0.8451], ["Sn", 0.8419, 0.4834, 0.932], ["O", 0.9997, 0.4944, 0.6638], ["Sn", 0.5672, 0.4408, 0.6998], ["O", 0.4725, 0.9785, 0.6625], ["Sc", 0.7445, 0.6408, 0.7568], ["O", 0.2876, 0.6447, 0.7239], ["O", 0.008, 0.0053, 0.666], ["Sc", 0.6507, 0.6793, 0.9305], ["O", 0.5667, 0.9376, 0.7912], ["O", 0.6859, 0.0208, 0.8971], ["O", 0.4979, 0.5205, 0.6655], ["O", 0.3609, 0.6221, 0.7861], ["O", 0.0039, 0.5076, 0.7808], ["Sc", 0.1216, 0.2176, 0.8118], ["Sc", 0.1381, 0.1734, 0.9326], ["O", 0.165, 0.0051, 0.9101], ["Sn", 0.7319, 0.6788, 0.8314], ["O", 0.1438, 0.3966, 0.841], ["Sc", 0.1955, 0.1853, 0.6937], ["O", 0.6809, 0.1725, 0.7149], ["O", 0.382, 0.9687, 0.7215], ["O", 0.8303, 0.1865, 0.6641], ["O", 0.9219, 0.1089, 0.7271], ["O", 0.332, 0.1694, 0.9605], ["N", 0.4077, 0.2481, 0.7161], ["O", 0.0111, 0.9967, 0.962], ["Sc", 0.7629, 0.0867, 0.8147], ["O", 0.3283, 0.6644, 0.9631], ["Sn", 0.501, 0.3288, 0.9325], ["Sn", 0.4847, 0.357, 0.8178], ["O", 0.0838, 0.7328, 0.7139], ["O", 0.3262, 0.3398, 0.9099], ["O", 0.0017, 0.16, 0.9011]]}, "structure_after_r2scan": {"lattice_angstrom": [[9.228, 5.328, 0.0], [-9.228, 5.328, 0.0], [0.0, 0.0, 43.77]], "sites_fractional": [["Si", 0.9986, 0.5003, 0.6258], ["Si", 0.1647, 0.8365, 0.6249], ["Si", 0.0, 0.0014, 0.6279], ["Si", 0.1636, 0.3313, 0.6247], ["Si", 0.3303, 0.6666, 0.6264], ["Si", 0.3311, 0.1653, 0.6247], ["Si", 0.4988, 0.5038, 0.6272], ["Si", 0.6662, 0.8354, 0.6275], ["Si", 0.494, 0.995, 0.6254], ["Si", 0.6619, 0.3351, 0.6272], ["Si", 0.8323, 0.6678, 0.6271], ["Si", 0.8316, 0.1711, 0.6268], ["C", 0.1647, 0.6678, 0.612], ["C", 0.3318, 0.9999, 0.6105], ["C", 0.1643, 0.1655, 0.6116], ["C", 0.3316, 0.5003, 0.6123], ["C", 0.4988, 0.8314, 0.6119], ["C", 0.4978, 0.3363, 0.6124], ["C", 0.6658, 0.6684, 0.6127], ["C", 0.8332, 0.0028, 0.6135], ["C", 0.6626, 0.1668, 0.6127], ["C", 0.8313, 0.4999, 0.6126], ["C", 0.9974, 0.8348, 0.612], ["C", 0.9985, 0.3344, 0.6114], ["Si", 0.1663, 0.6667, 0.5686], ["Si", 0.3331, 0.9999, 0.568], ["Si", 0.1657, 0.1658, 0.5685], ["Si", 0.3335, 0.5003, 0.5688], ["Si", 0.4999, 0.8326, 0.5687], ["Si", 0.5, 0.3343, 0.5689], ["Si", 0.6665, 0.667, 0.5692], ["Si", 0.8334, 0.0004, 0.5694], ["Si", 0.6659, 0.1668, 0.5691], ["Si", 0.8329, 0.4998, 0.569], ["Si", 0.9993, 0.8338, 0.5688], ["Si", 0.9994, 0.3333, 0.5684], ["C", 0.1667, 0.5, 0.5543], ["C", 0.3333, 0.8333, 0.5543], ["C", 0.1667, 1.0, 0.5543], ["C", 0.3333, 0.3333, 0.5543], ["C", 0.5, 0.6667, 0.5543], ["C", 0.5, 0.1667, 0.5543], ["C", 0.6667, 0.5, 0.5543], ["C", 0.8333, 0.8333, 0.5543], ["C", 0.6667, 1.0, 0.5543], ["C", 0.8333, 0.3333, 0.5543], ["C", 0.0, 0.6667, 0.5543], ["C", 0.0, 0.1667, 0.5543], ["Si", 0.1667, 0.5, 0.511], ["Si", 0.3333, 0.8333, 0.511], ["Si", 0.1667, 1.0, 0.511], ["Si", 0.3333, 0.3333, 0.511], ["Si", 0.5, 0.6667, 0.511], ["Si", 0.5, 0.1667, 0.511], ["Si", 0.6667, 0.5, 0.511], ["Si", 0.8333, 0.8333, 0.511], ["Si", 0.6667, 1.0, 0.511], ["Si", 0.8333, 0.3333, 0.511], ["Si", 0.0, 0.6667, 0.511], ["Si", 0.0, 0.1667, 0.511], ["C", 0.1667, 0.6667, 0.4966], ["C", 0.3333, 0.0, 0.4966], ["C", 0.1667, 0.1667, 0.4966], ["C", 0.3333, 0.5, 0.4966], ["C", 0.5, 0.8333, 0.4966], ["C", 0.5, 0.3333, 0.4966], ["C", 0.6667, 0.6667, 0.4966], ["C", 0.8333, 0.0, 0.4966], ["C", 0.6667, 0.1667, 0.4966], ["C", 0.8333, 0.5, 0.4966], ["C", 0.0, 0.8333, 0.4966], ["C", 0.0, 0.3333, 0.4966], ["Si", 0.1667, 0.6667, 0.4535], ["Si", 0.3333, 0.0, 0.4535], ["Si", 0.1667, 0.1667, 0.4535], ["Si", 0.3333, 0.5, 0.4535], ["Si", 0.5, 0.8333, 0.4535], ["Si", 0.5, 0.3333, 0.4535], ["Si", 0.6667, 0.6667, 0.4535], ["Si", 0.8333, 0.0, 0.4535], ["Si", 0.6667, 0.1667, 0.4535], ["Si", 0.8333, 0.5, 0.4535], ["Si", 0.0, 0.8333, 0.4535], ["Si", 0.0, 0.3333, 0.4535], ["C", 1.0, 0.5, 0.4393], ["C", 0.1667, 0.8333, 0.4393], ["C", 0.0, 0.0, 0.4393], ["C", 0.1667, 0.3333, 0.4393], ["C", 0.3333, 0.6667, 0.4393], ["C", 0.3333, 0.1667, 0.4393], ["C", 0.5, 0.5, 0.4393], ["C", 0.6667, 0.8333, 0.4393], ["C", 0.5, 1.0, 0.4393], ["C", 0.6667, 0.3333, 0.4393], ["C", 0.8333, 0.6667, 0.4393], ["C", 0.8333, 0.1667, 0.4393], ["Si", 1.0, 0.5, 0.396], ["Si", 0.1667, 0.8333, 0.396], ["Si", 0.0, 0.0, 0.396], ["Si", 0.1667, 0.3333, 0.396], ["Si", 0.3333, 0.6667, 0.396], ["Si", 0.3333, 0.1667, 0.396], ["Si", 0.5, 0.5, 0.396], ["Si", 0.6667, 0.8333, 0.396], ["Si", 0.5, 1.0, 0.396], ["Si", 0.6667, 0.3333, 0.396], ["Si", 0.8333, 0.6667, 0.396], ["Si", 0.8333, 0.1667, 0.396], ["C", 0.1667, 0.6667, 0.3816], ["C", 0.3333, 0.0, 0.3816], ["C", 0.1667, 0.1667, 0.3816], ["C", 0.3333, 0.5, 0.3816], ["C", 0.5, 0.8333, 0.3816], ["C", 0.5, 0.3333, 0.3816], ["C", 0.6667, 0.6667, 0.3816], ["C", 0.8333, 0.0, 0.3816], ["C", 0.6667, 0.1667, 0.3816], ["C", 0.8333, 0.5, 0.3816], ["C", 0.0, 0.8333, 0.3816], ["C", 0.0, 0.3333, 0.3816], ["H", 0.1667, 0.6667, 0.3571], ["H", 0.3333, 0.0, 0.3571], ["H", 0.1667, 0.1667, 0.3571], ["H", 0.3333, 0.5, 0.3571], ["H", 0.5, 0.8333, 0.3571], ["H", 0.5, 0.3333, 0.3571], ["H", 0.6667, 0.6667, 0.3571], ["H", 0.8333, 0.0, 0.3571], ["H", 0.6667, 0.1667, 0.3571], ["H", 0.8333, 0.5, 0.3571], ["H", 0.0, 0.8333, 0.3571], ["H", 0.0, 0.3333, 0.3571], ["Si", 0.0012, 0.4992, 0.9991], ["Si", 0.1676, 0.8326, 0.0003], ["Si", 0.0005, 0.9977, 0.0002], ["Si", 0.1684, 0.3343, 0.0002], ["Si", 0.3352, 0.6681, 0.0002], ["Si", 0.3346, 0.1653, 0.9994], ["Si", 0.5003, 0.499, 0.9996], ["Si", 0.667, 0.831, 0.999], ["Si", 0.5038, 0.9984, 0.9989], ["Si", 0.6695, 0.33, 0.999], ["Si", 0.8349, 0.6648, 0.0003], ["Si", 0.8385, 0.1658, 0.0008], ["C", 0.1672, 0.6664, 0.0139], ["C", 0.3346, 0.9995, 0.0137], ["C", 0.1678, 0.1659, 0.0137], ["C", 0.3354, 0.5, 0.0142], ["C", 0.5022, 0.8324, 0.0144], ["C", 0.5014, 0.3321, 0.0131], ["C", 0.6678, 0.664, 0.0137], ["C", 0.8347, 0.9969, 0.0143], ["C", 0.6698, 0.1659, 0.0144], ["C", 0.8343, 0.4986, 0.0138], ["C", 0.0004, 0.8315, 0.0142], ["C", 0.0034, 0.3348, 0.0144], ["Si", 0.1666, 0.6666, 0.0572], ["Si", 0.3337, 0.9999, 0.0571], ["Si", 0.1667, 0.1665, 0.0573], ["Si", 0.3338, 0.5001, 0.0574], ["Si", 0.5006, 0.8334, 0.0572], ["Si", 0.5003, 0.333, 0.057], ["Si", 0.6666, 0.666, 0.0572], ["Si", 0.8332, 0.9991, 0.0573], ["Si", 0.6671, 0.1665, 0.0573], ["Si", 0.8333, 0.4994, 0.0572], ["Si", 0.9998, 0.8328, 0.0575], ["Si", 0.0007, 0.334, 0.0574], ["C", 0.1667, 0.5, 0.0718], ["C", 0.3333, 0.8333, 0.0718], ["C", 0.1667, 1.0, 0.0718], ["C", 0.3333, 0.3333, 0.0718], ["C", 0.5, 0.6667, 0.0718], ["C", 0.5, 0.1667, 0.0718], ["C", 0.6667, 0.5, 0.0718], ["C", 0.8333, 0.8333, 0.0718], ["C", 0.6667, 1.0, 0.0718], ["C", 0.8333, 0.3333, 0.0718], ["C", 0.0, 0.6667, 0.0718], ["C", 0.0, 0.1667, 0.0718], ["Si", 0.1667, 0.5, 0.115], ["Si", 0.3333, 0.8333, 0.115], ["Si", 0.1667, 1.0, 0.115], ["Si", 0.3333, 0.3333, 0.115], ["Si", 0.5, 0.6667, 0.115], ["Si", 0.5, 0.1667, 0.115], ["Si", 0.6667, 0.5, 0.115], ["Si", 0.8333, 0.8333, 0.115], ["Si", 0.6667, 1.0, 0.115], ["Si", 0.8333, 0.3333, 0.115], ["Si", 0.0, 0.6667, 0.115], ["Si", 0.0, 0.1667, 0.115], ["C", 0.1667, 0.6667, 0.1295], ["C", 0.3333, 0.0, 0.1295], ["C", 0.1667, 0.1667, 0.1295], ["C", 0.3333, 0.5, 0.1295], ["C", 0.5, 0.8333, 0.1295], ["C", 0.5, 0.3333, 0.1295], ["C", 0.6667, 0.6667, 0.1295], ["C", 0.8333, 0.0, 0.1295], ["C", 0.6667, 0.1667, 0.1295], ["C", 0.8333, 0.5, 0.1295], ["C", 0.0, 0.8333, 0.1295], ["C", 0.0, 0.3333, 0.1295], ["Si", 0.1667, 0.6667, 0.1726], ["Si", 0.3333, 0.0, 0.1726], ["Si", 0.1667, 0.1667, 0.1726], ["Si", 0.3333, 0.5, 0.1726], ["Si", 0.5, 0.8333, 0.1726], ["Si", 0.5, 0.3333, 0.1726], ["Si", 0.6667, 0.6667, 0.1726], ["Si", 0.8333, 0.0, 0.1726], ["Si", 0.6667, 0.1667, 0.1726], ["Si", 0.8333, 0.5, 0.1726], ["Si", 0.0, 0.8333, 0.1726], ["Si", 0.0, 0.3333, 0.1726], ["C", 1.0, 0.5, 0.1868], ["C", 0.1667, 0.8333, 0.1868], ["C", 0.0, 0.0, 0.1868], ["C", 0.1667, 0.3333, 0.1868], ["C", 0.3333, 0.6667, 0.1868], ["C", 0.3333, 0.1667, 0.1868], ["C", 0.5, 0.5, 0.1868], ["C", 0.6667, 0.8333, 0.1868], ["C", 0.5, 1.0, 0.1868], ["C", 0.6667, 0.3333, 0.1868], ["C", 0.8333, 0.6667, 0.1868], ["C", 0.8333, 0.1667, 0.1868], ["Si", 1.0, 0.5, 0.2301], ["Si", 0.1667, 0.8333, 0.2301], ["Si", 0.0, 0.0, 0.2301], ["Si", 0.1667, 0.3333, 0.2301], ["Si", 0.3333, 0.6667, 0.2301], ["Si", 0.3333, 0.1667, 0.2301], ["Si", 0.5, 0.5, 0.2301], ["Si", 0.6667, 0.8333, 0.2301], ["Si", 0.5, 1.0, 0.2301], ["Si", 0.6667, 0.3333, 0.2301], ["Si", 0.8333, 0.6667, 0.2301], ["Si", 0.8333, 0.1667, 0.2301], ["C", 0.1667, 0.6667, 0.2445], ["C", 0.3333, 0.0, 0.2445], ["C", 0.1667, 0.1667, 0.2445], ["C", 0.3333, 0.5, 0.2445], ["C", 0.5, 0.8333, 0.2445], ["C", 0.5, 0.3333, 0.2445], ["C", 0.6667, 0.6667, 0.2445], ["C", 0.8333, 0.0, 0.2445], ["C", 0.6667, 0.1667, 0.2445], ["C", 0.8333, 0.5, 0.2445], ["C", 0.0, 0.8333, 0.2445], ["C", 0.0, 0.3333, 0.2445], ["H", 0.1667, 0.6667, 0.269], ["H", 0.3333, 0.0, 0.269], ["H", 0.1667, 0.1667, 0.269], ["H", 0.3333, 0.5, 0.269], ["H", 0.5, 0.8333, 0.269], ["H", 0.5, 0.3333, 0.269], ["H", 0.6667, 0.6667, 0.269], ["H", 0.8333, 0.0, 0.269], ["H", 0.6667, 0.1667, 0.269], ["H", 0.8333, 0.5, 0.269], ["H", 0.0, 0.8333, 0.269], ["H", 0.0, 0.3333, 0.269], ["Sc", 0.986, 0.2966, 0.8749], ["O", 0.8362, 0.671, 0.6642], ["O", 0.0442, 0.6025, 0.8414], ["O", 0.163, 0.8447, 0.6624], ["O", 0.1691, 0.492, 0.897], ["Sc", 0.5246, 0.7524, 0.8112], ["Sc", 0.9525, 0.2693, 0.7574], ["O", 0.9984, 0.5009, 0.9618], ["O", 0.1443, 0.0407, 0.7907], ["O", 0.4524, 0.0981, 0.7764], ["O", 0.8421, 0.6677, 0.9611], ["O", 0.5059, 0.2034, 0.8404], ["Sc", 0.1861, 0.561, 0.8113], ["O", 0.8101, 0.2706, 0.8448], ["O", 0.5971, 0.8861, 0.7219], ["Sn", 0.6388, 0.1781, 0.8736], ["Sn", 0.8214, 0.3688, 0.694], ["O", 0.6925, 0.7429, 0.79], ["O", 0.0041, 0.6622, 0.9091], ["O", 0.9409, 0.1217, 0.8443], ["O", 0.8418, 0.8228, 0.9096], ["O", 0.676, 0.8269, 0.8502], ["Sn", 0.1608, 0.6674, 0.8795], ["Sn", 0.3179, 0.1502, 0.7567], ["O", 0.4798, 0.6416, 0.9038], ["Sc", 0.4836, 0.1338, 0.6899], ["O", 0.1394, 0.0326, 0.7281], ["O", 0.5451, 0.5763, 0.7289], ["O", 0.8223, 0.3182, 0.9037], ["N", 0.3241, 0.6604, 0.6665], ["O", 0.7572, 0.4908, 0.7227], ["Sc", 0.3059, 0.5171, 0.9352], ["Sc", 0.6939, 0.1293, 0.9381], ["Sc", 0.5654, 0.0242, 0.7497], ["O", 0.7791, 0.235, 0.7838], ["Sc", 0.1033, 0.6961, 0.7583], ["O", 0.96, 0.7544, 0.775], ["Sc", 0.8489, 0.4194, 0.8107], ["O", 0.676, 0.5025, 0.9124], ["N", 0.6503, 0.3362, 0.6673], ["Sc", 0.3457, 0.9678, 0.9342], ["N", 0.3657, 0.3295, 0.7821], ["Sc", 0.513, 0.8293, 0.8806], ["O", 0.2485, 0.9485, 0.8459], ["O", 0.2968, 0.2682, 0.8468], ["Sc", 0.3083, 0.1179, 0.8732], ["O", 0.6673, 0.8168, 0.9623], ["O", 0.5153, 0.5435, 0.8399], ["Sc", 0.77, 0.0255, 0.6965], ["Sc", 0.9634, 0.9708, 0.7563], ["Sc", 0.0859, 0.8516, 0.8153], ["N", 0.507, 0.0001, 0.9605], ["Sc", 0.3357, 0.469, 0.8682], ["O", 0.9883, 0.4044, 0.7194], ["Sc", 0.5138, 0.7068, 0.698], ["O", 0.2217, 0.3578, 0.7186], ["O", 0.1373, 0.3652, 0.7809], ["N", 0.6715, 0.3258, 0.9591], ["O", 0.3306, 0.1586, 0.6618], ["O", 0.8507, 0.1653, 0.9641], ["Sc", 0.4132, 0.9851, 0.8155], ["O", 0.1775, 0.3368, 0.9624], ["Sc", 0.865, 0.9655, 0.8765], ["Sn", 0.0049, 0.832, 0.9338], ["Sc", 0.3341, 0.4741, 0.7558], ["O", 0.6666, 0.8422, 0.6653], ["Sc", 0.9789, 0.8183, 0.6923], ["O", 0.233, 0.7996, 0.7944], ["Sn", 0.2818, 0.8, 0.6928], ["O", 0.4963, 0.4973, 0.9606], ["O", 0.1642, 0.8404, 0.962], ["O", 0.5577, 0.9945, 0.8471], ["Sn", 0.1657, 0.4759, 0.6919], ["O", 0.8423, 0.8068, 0.7261], ["N", 0.7123, 0.4997, 0.8081], ["O", 0.35, 0.6832, 0.8484], ["O", 0.1588, 0.3222, 0.6623], ["O", 0.9243, 0.0942, 0.7864], ["N", 0.4829, 0.1562, 0.9041], ["O", 0.3311, 0.8261, 0.8999], ["O", 0.9298, 0.8328, 0.8451], ["Sn", 0.8436, 0.4808, 0.933], ["O", 0.0008, 0.4929, 0.664], ["Sn", 0.572, 0.4401, 0.6993], ["O", 0.4734, 0.9758, 0.6626], ["Sc", 0.7495, 0.6414, 0.756], ["O", 0.2928, 0.6422, 0.7237], ["O", 0.0098, 0.0038, 0.6661], ["Sc", 0.6558, 0.6783, 0.9314], ["O", 0.5735, 0.9404, 0.7915], ["O", 0.6907, 0.0211, 0.8969], ["O", 0.4991, 0.5186, 0.6655], ["O", 0.3648, 0.6239, 0.7864], ["O", 0.0127, 0.5134, 0.7815], ["Sc", 0.1266, 0.2199, 0.8122], ["Sc", 0.142, 0.1708, 0.9334], ["O", 0.1691, 0.0027, 0.9104], ["Sn", 0.7378, 0.681, 0.831], ["O", 0.1483, 0.3967, 0.8413], ["Sc", 0.1981, 0.1847, 0.6932], ["O", 0.6838, 0.1701, 0.7151], ["O", 0.3838, 0.9658, 0.7214], ["O", 0.8316, 0.1858, 0.6643], ["O", 0.9239, 0.106, 0.7272], ["O", 0.3342, 0.1676, 0.9607], ["N", 0.4118, 0.2489, 0.7159], ["O", 0.0128, 0.995, 0.9621], ["Sc", 0.7694, 0.087, 0.8148], ["O", 0.33, 0.662, 0.9632], ["Sn", 0.5049, 0.3261, 0.9332], ["Sn", 0.4928, 0.361, 0.8178], ["O", 0.088, 0.7308, 0.7142], ["O", 0.3313, 0.3339, 0.9098], ["O", 0.008, 0.1562, 0.9011]]}, "definitions": "The barrier for holes is the channel's valence edge less the insulator's, and that for electrons is the insulator's conduction edge less the channel's. By our own rule, the glass's valence edge passes over one filled level for every 20 anions, which in oxides usually puts it 0.2 to 0.7 eV under the highest, and with nitrogen can put it further. Its conduction edge passes over up to as many empty levels that are spread over fewer than ten atoms.", "run_times": ["r²SCAN and HSE06 on the channel's crystal (8 atoms): 8 s on 16 vCPUs (Intel Xeon).", "melt, quench and vibrations of the glass with PET-MAD, 6 runs (103 atoms): 1,236 to 3,499 s each on 4 vCPUs (AMD EPYC, Intel Xeon).", "r²SCAN relaxation of the glass in the DFT code, 6 runs (103 atoms): 141 to 902 s each on 16 vCPUs (AMD EPYC, Intel Xeon).", "levels of the glass in the DFT code, once with HSE06 and twice with dielectric-dependent PBE0, 6 runs (103 atoms): 292 to 436 s each on 16 vCPUs (AMD EPYC, Intel Xeon).", "melt and quench of the insulator on the channel with PET-MAD, 10 runs (282 atoms): 627 to 1,756 s each on 16 vCPUs (AMD EPYC, Intel Xeon).", "r²SCAN relaxation of the stack in the DFT code, 10 runs (378 atoms): 226 to 593 s each on 16 vCPUs (AMD EPYC, Intel Xeon)."]}